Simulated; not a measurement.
{"formula": "NbSe2", "space_group": "P6_3/mmc", "property": "optical response and colour of a metal", "method": {"name": "r²SCAN+rVV10", "program": "dft", "known_error": "In our tests on 21 metals, its reflectance near 633 nm missed the measured one by 4 percentage points in the median, but by 19 to 28 in copper, TiN and AuAl₂, and in an earlier test by 38 in VN."}, "notes": ["The spectrum is that of independent particles, without local fields or spin–orbit coupling. The free electrons' damping isn't calculated, but taken as 0.1 eV. The transitions between bands are smeared by 0.1 eV, and their lifetimes, which would smooth peaks and dips, are left out.", "A reflectance is a flat surface's at normal incidence, and the colour is that of its mirror reflection in daylight. They and ε are means over polarisations. The film is free-standing and has that mean ε, and the sunlight is AM1.5G. The sphere is far smaller than the wavelength, and a value for a range is a mean over photon energy.", "These are the figures of the magnetic order that is given, and can change much with that order. The plasma energy and colour can be far off if the moments are false. Local fields would change ε most for light polarised perpendicular to its layers.", "The lowest plasmon is taken as the first energy at which ε₁ rises through zero with an ε₂ under 2, or under 5 if that zero is sharp. The strongest peak of energy loss can lie far higher. Over 8 eV ε₁ often grazes zero, so the plasmon can be many eV wide, and another zero could have counted. Its energy hasn't been tested against measurement.", "The remaining notes are on the crystal's structure and ground state.", "r²SCAN+rVV10 can give a metal moments that are too large, or that the real one lacks, and can choose the wrong order."], "caution": "The crystal's structure or ground state is in some doubt; see the notes after the results.", "structure": {"cell": {"a": 3.475, "c": 12.811}, "sites": [["Nb", "2b", 0, 0, 0.25], ["Se", "4f", "1/3", "2/3", 0.12]], "relaxed_in": "r²SCAN+rVV10", "starting_structure": "a measured one from the Crystallography Open Database"}, "values": {"unscreened_plasma_energy_of_free_electrons_eV": 1.57, "least_unscreened_plasma_energy_over_polarisations_eV": 1.42, "polarisation_of_plasmon_and_onset": "across c", "lowest_plasmon_eV": 20.78, "interband_onset_eV": null, "reflectance_percent": {"450 nm": 41, "550 nm": 35, "633 nm": 32, "650 nm": 32}, "permittivity_at_633_nm": {"ε1": 11, "ε2": 5.8}, "interband_ε2": {"0.5 eV": 0.08, "0.75 eV": 2.0, "1 eV": 3.8, "1.25 eV": 4.2, "1.5 eV": 8.8, "2 eV": 5.6, "3 eV": 8.3, "5 eV": 13}, "colour_CIELAB": {"L*": 66, "a*": -1, "b*": -6, "C*": 6}, "sunlight_absorbed_by_an_opaque_piece_percent": 66, "daylight_through_a_10_nm_film_percent": 45, "width_of_hyperbolic_range_eV": 0.0, "absorption_of_a_small_sphere_in_water_um2_per_um3": {"400 to 700 nm": 7.7, "700 to 1350 nm": 3.3}, "mean_interband_ε2_from_800_to_2500_nm": 3.9}, "measured": ["The measured plasma energy is 1.21 eV, along c, from the integrated optical conductivity, on a single crystal (Dordevic et al., Physical Review B, 2001).", "The measured plasma energy is 2.71 eV, in the basal plane, from the integrated optical conductivity, on a single crystal (Dordevic et al., Physical Review B, 2001)."], "ground_state": {"method": "r²SCAN+rVV10", "program": "dft", "energy_above_hull_meV_per_atom": 0, "magnetic_order": "ferromagnetic", "kind_of_order_is_decided_in_this_method": false}, "notes_on_the_results": {"notes": ["The free electrons' plasma energy is 1.57 eV (1.6 across c and 1.4 along c). The plasmon is given for light polarised across c, where the crystal conducts best. That polarisation's ε₁ first rises through zero at 0.44 eV, but with an ε₂ of 3.2 that is too damped to count as a plasmon. With such a loss a zero counts only if its width is under a fifth of its energy, and this one's is 0.09 eV, which depends on the assumed damping. The lowest zero that is sharp, or has little loss, is the plasmon at 20.78 eV.", "Up to 8 eV, the mean ε₂ of the transitions between bands has local peaks of 8.8 at 1.6 eV, 13 at 2.8 eV and 15 at 4.2 eV. For light polarised across c, the ε₂ of the transitions between bands is already over 1 at 0.3 eV, the lowest energy that is looked at, so no onset is given. But it falls under 1 higher up. Counting only energies below 5 eV, it stays there longest from 0.37 eV, and that stretch ends at 1.04 eV. A clear window, in which it stays under 1 just above the plasmon, is looked for only where the plasmon lies under 5 eV.", "At 633 nm, by axis, ε is 12 + 8.1i across c and 9.0 + 1.1i along c. Depending on the polarisation, it reflects 36% across c and 25% along c, a contrast of 11 points.", "Between 0.5 and 5 eV, a small sphere of it in water absorbs with its most prominent peak at 3.00 eV, where its cross-section for each volume is 18 μm² per μm³ and ε is 3.1 + 9.3i for the polarisation that absorbs most. By 5 eV that cross-section has risen further, to 37. The sphere's plasmon needs ε₁ near −3.5 and a small ε₂.", "From 4.55 eV to 5.58 eV, ε₁ is negative for one polarisation and positive for another, and that is the widest of several such stretches. But to count as hyperbolic it has to be larger in size than ε₂ in both, and no such range is 0.05 eV wide. Within that stretch it comes nearest at 5.24 eV, where ε is −1.6 + 9.8i across c and 4.5 + 16i along c.", "The remaining notes are on the crystal's structure and ground state.", "The magnetic order is undecided, since the lowest states are too close to rank with confidence.", "The gap depends on the order: in r²SCAN+rVV10 and on the same k-points, another state, with opposed spins and no net moment, has a gap of 0.22 eV."]}, "run_times": {"this_property": ["r²SCAN+rVV10 single point with independent-particle optics (6 atoms, 768 k-points, 49 empty bands, spin-polarised): 9.0 min on 4 vCPUs (AMD EPYC)."]}}